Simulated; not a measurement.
{"formula": "Ag6NiBr12", "space_group": "R-3", "property": "magnetic ground state among collinear orders", "method": {"name": "r²SCAN+U+rVV10 (U = 2.4 eV on Ni)", "program": "dft", "known_error": "On oxides and halides with a U in our tests, it told rightly whether a magnet has a net moment or is an antiferromagnet in 158 of 184, missed measured ordered moments by 0.3 μB on average, and gave an order to 10 of 11 that really have none."}, "notes": ["The moments are spins alone, and a site's is that within a sphere whose radius is about 0.4 of its atom's shortest bond.", "A label such as Br2 counts that element's sites, in the structure's order."], "caution": "Some of these results are doubtful; see the notes after them.", "structure": {"cell": {"a": 11.597, "c": 12.781}, "sites": [["Ag", "18f", 0.0342, 0.2696, 0.6709], ["Ni", "3a", 0, 0, 0], ["Br", "18f", 0.0127, 0.1896, 0.375], ["Br", "18f", -0.0006, 0.1794, 0.8852]], "relaxed_in": "r²SCAN+U+rVV10 (U = 2.4 eV on Ni)", "starting_structure": "a calculated one from the Alexandria database"}, "values": {"magnetic_order": "antiferromagnetic", "kind_of_order_is_decided_in_this_method": false, "net_moment_μB_per_formula_unit": 0.0, "site_moments_μB": {"Ni": [1.6, -1.6], "Br2": [0.04, -0.04]}, "list_of_orders": [{"order": "the ground state's order (spins opposed in all of the Ni–Ni pairs at 7.94 Å)", "energy_meV_per_magnetic_atom": -4.5}, {"order": "parallel spins", "energy_meV_per_magnetic_atom": 0}, {"order": "spins opposed in 1/3 of the Ni–Ni pairs at 7.94 Å", "energy_meV_per_magnetic_atom": 4.5}, {"order": "no moments", "energy_meV_per_magnetic_atom": 1185}]}, "ground_state": {"method": "r²SCAN+U+rVV10", "program": "dft", "energy_above_hull_meV_per_atom": 53}, "notes_on_the_results": {"notes": ["By their coarse meshes of k-points, the list's energies can be several meV off.", "The crystal's relaxation moved far from the starting structure.", "The crystal's strongest bonds, judged by their lengths, formed layers before its relaxation, and now form a three-dimensional network.", "The magnetic order is undecided, since the lowest states are too close to rank with confidence. One of them has a net moment of 1.6 μB per formula unit, and the values are for another. Spins are opposed in all of the Ni–Ni pairs at 7.94 Å and in none at 10.84 Å. The spins form alternating (001) layers, 4.3 Å apart.", "This is the lowest state found from 20 collinear starts. The list's distances and energies, per Ni, are from rougher runs with fewer k-points, on the structure relaxed from parallel spins. With the full k-points, and relaxed only where that promised a gain, this state lies 3.2 meV per Ni below parallel spins.", "The electrons with a U may settle in several states, and this is the lowest that a search found in this cell.", "The crystal comes out as a metal with its U, which suits insulators: a U favours moments, and an order of charges or orbitals that would open a gap can be missed."]}}